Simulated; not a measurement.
{"formula": "LuCu2Si2", "space_group": "I4/mmm", "property": "optical response and colour of a metal", "method": {"name": "r²SCAN", "program": "dft", "known_error": "In our tests on 21 metals, its reflectance near 633 nm missed the measured one by 4 percentage points in the median, but by 19 to 28 in copper, TiN and AuAl₂, and in an earlier test by 38 in VN."}, "notes": ["The spectrum is that of independent particles, without local fields or spin–orbit coupling. The free electrons' damping isn't calculated, but taken as 0.1 eV. The transitions between bands are smeared by 0.1 eV, and their lifetimes, which would smooth peaks and dips, are left out.", "A reflectance is a flat surface's at normal incidence, and the colour is that of its mirror reflection in daylight. They and ε are means over polarisations. The film is free-standing and has that mean ε, and the sunlight is AM1.5G. The sphere is far smaller than the wavelength, and a value for a range is a mean over photon energy. The dip is the lowest clear local minimum from 390 to 750 nm, and its place is only rough.", "r²SCAN puts the filled d bands of Cu too high, so any transitions from them begin too low, in a true metal by some tenths of an eV.", "The lowest plasmon is taken as the first energy at which ε₁ rises through zero with an ε₂ under 2, or under 5 if that zero is sharp. The strongest peak of energy loss can lie far higher. Over 8 eV ε₁ often grazes zero, so the plasmon can be many eV wide, and another zero could have counted. Its energy hasn't been tested against measurement."], "structure": {"cell": {"a": 3.889, "c": 9.936}, "sites": [["Lu", "2a", 0, 0, 0], ["Cu", "4d", 0, 0.5, 0.25], ["Si", "4e", 0, 0, 0.3837]], "relaxed_in": "r²SCAN", "starting_structure": "a calculated one from the Materials Project"}, "values": {"unscreened_plasma_energy_of_free_electrons_eV": 4.9, "least_unscreened_plasma_energy_over_polarisations_eV": 4.61, "polarisation_of_plasmon_and_onset": "none, as they are those of the mean ε", "lowest_plasmon_eV": 17.21, "interband_onset_eV": null, "reflectance_percent": {"450 nm": 47, "550 nm": 48, "633 nm": 53, "650 nm": 53}, "permittivity_at_633_nm": {"ε1": 1.2, "ε2": 21}, "dip_in_reflectance": {"wavelength_nm": 510, "reflectance_percent": 43}, "interband_ε2": {"0.5 eV": 36, "0.75 eV": 31, "1 eV": 21, "1.25 eV": 17, "1.5 eV": 20, "2 eV": 20, "3 eV": 16, "5 eV": 10}, "colour_CIELAB": {"L*": 75, "a*": 6, "b*": 3, "C*": 7}, "sunlight_absorbed_by_an_opaque_piece_percent": 46, "daylight_through_a_10_nm_film_percent": 28, "width_of_hyperbolic_range_eV": 0.0, "absorption_of_a_small_sphere_in_water_um2_per_um3": {"400 to 700 nm": 14, "700 to 1350 nm": 6.3}, "mean_interband_ε2_from_800_to_2500_nm": 24}, "ground_state": {"method": "r²SCAN", "program": "dft", "energy_above_hull_meV_per_atom": 0, "magnetic_order": "none"}, "notes_on_the_results": {"notes": ["The free electrons' plasma energy is 4.90 eV (5.0 across c and 4.6 along c). The mean ε₁ first rises through zero at 1.22 eV, but with an ε₂ of 19 that is too damped to count as a plasmon. The lowest zero that is sharp, or has little loss, is the plasmon at 17.21 eV.", "Up to 8 eV, the mean ε₂ of the transitions between bands has local peaks of 35 at 0.6 eV and 21 at 1.8 eV. It is already over 1 at 0.3 eV, the lowest energy that is looked at, so no onset is given. A clear window, in which it stays under 1 just above the plasmon, is looked for only where the plasmon lies under 5 eV.", "At 633 nm, depending on the polarisation, it reflects 53% across c and 55% along c, a contrast of 2 points.", "The absorption of a small sphere of it in water has no strong, clear peak between 0.5 and 5 eV, but rises to 52 μm² per μm³ by 5 eV. The sphere's plasmon needs ε₁ near −3.5 and a small ε₂.", "From 3.07 eV to 4.43 eV, ε₁ is negative for one polarisation and positive for another, and that is the widest of several such stretches. But to count as hyperbolic it has to be larger in size than ε₂ in both, and no such range is 0.05 eV wide. Within that stretch it comes nearest at 4.24 eV, where ε is −1.7 + 12i across c and 2.3 + 11i along c."]}, "run_times": {"this_property": ["r²SCAN single point with independent-particle optics (5 atoms, 864 k-points, 29 empty bands): 5.0 min on 4 vCPUs (AMD EPYC)."]}}